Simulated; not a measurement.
{"material": "amorphous Sc₀.₇B₀.₃O₀.₉₁N₀.₃₉ on GaN", "family": "amorphous insulators on GaN and silicon carbide", "design": {"channel": "GaN", "host": "Sc", "guest": "B", "share": 0.3, "nitrogen": 0.3}, "what": "one cell of amorphous Sc₀.₇B₀.₃O₀.₉₁N₀.₃₉", "formula": "Sc35B15N20O45", "method": "Quenched from the melt with the learned potential PET-MAD, which also gave the vibrations, and relaxed with its cell in r²SCAN (our DFT code). The gap with vibrations is from one snapshot, so its difference from the gap at rest is noisy. A gap is at Γ. It passes over one filled level for every 20 anions, and up to as many empty ones that are spread over fewer than ten atoms. The optical permittivity is from r²SCAN in VASP.", "check_against_measurements": {"summary": "Barriers for holes were compared with 18 photoemission values from three groups, mostly of simple oxides on GaN. A change of insulator within one group's values was 0.63 eV off, against 1.03 eV for predicting no change, but among the metal oxides alone it was hardly better than predicting no change. Barriers for electrons failed the same check (1.6 eV off, no better than no change), and oxynitrides, the interface's own dipole and the other properties are unchecked.", "properties": {"barrier for holes": {"bar": "missed, with an error in a change of 0.63 eV, where 0.5 was allowed and predicting no change gives 1.03", "least_change_taken_as_resolved": "0.65 eV"}}, "failed": {"barrier for electrons": "an error in a change of 1.63 eV, against a bar of 0.50 and 1.60 for predicting no change"}}, "known_limit": "Against 12 measured cases on GaN and SiC, ten of this method's conduction edges were within about 0.8 eV, as often high as low. MgO's was about 3 eV too low, and that of an oxide of Al and Ti 1.5 eV too high. So a change in the barrier for electrons between insulators was no better than predicting none.", "caveats": ["By our own rule, a cell is partly crystallised if its cations' strongest Bragg peak is over half a perfect crystal's. Glassy ones have 0.15 to 0.4 of it, and some lie between.", "The hybrid's gaps of these glasses can miss those of real films by about 2 eV either way. Silica's is 9.9 eV against a measured 8.9 (Afanas'ev and Stesmans, 2000), and MgO's barriers on GaN are 2.3 eV for holes and 0.1 for electrons, against a measured 1.2 and 2.8 (Supardan and colleagues, 2019)."], "quench_ps": 14.7, "partly_crystallised": false, "density_g_cm3": 3.3, "optical_permittivity_zz": 4.501, "gap_ev": {"r2scan": 3.426, "hse06": 4.399, "dielectric_dependent_pbe0": 4.912, "dielectric_dependent_pbe0_with_vibrations": 4.592}, "cations": {"B": {"anions_around": 2.667, "median_bond_angstrom": 1.389}, "Sc": {"anions_around": 6.029, "median_bond_angstrom": 2.153}}, "largest_force_left_ev_angstrom": 0.042, "structure_from_learned_potential": {"lattice_angstrom": [[11.162, 0.0, 0.0], [0.0, 11.162, 0.0], [0.0, 0.0, 11.162]], "sites_fractional": [["N", 0.3621, 0.8197, 0.5027], ["O", 0.6501, 0.5888, 0.0483], ["Sc", 0.8866, 0.2316, 0.8963], ["N", 0.5319, 0.2122, 0.7578], ["Sc", 0.1119, 0.2983, 0.4785], ["Sc", 0.6879, 0.0684, 0.712], ["B", 0.428, 0.4216, 0.096], ["Sc", 0.6916, 0.107, 0.3745], ["N", 0.8405, 0.2748, 0.0798], ["Sc", 0.4306, 0.4632, 0.4159], ["O", 0.8501, 0.7625, 0.8407], ["Sc", 0.0114, 0.2604, 0.1483], ["Sc", 0.8844, 0.8712, 0.4852], ["O", 0.663, 0.3937, 0.9123], ["B", 0.8394, 0.4591, 0.7861], ["Sc", 0.5244, 0.9248, 0.5469], ["B", 0.2964, 0.6519, 0.9925], ["O", 0.3843, 0.0438, 0.59], ["O", 0.9635, 0.2372, 0.586], ["B", 0.186, 0.5235, 0.7841], ["O", 0.2323, 0.2544, 0.6178], ["B", 0.8446, 0.2606, 0.6056], ["O", 0.9771, 0.0943, 0.8221], ["Sc", 0.5645, 0.2483, 0.9394], ["O", 0.2136, 0.1143, 0.4172], ["O", 0.9962, 0.2432, 0.3426], ["Sc", 0.6034, 0.5844, 0.2234], ["Sc", 0.7387, 0.7357, 0.987], ["O", 0.8228, 0.8979, 0.0463], ["O", 0.416, 0.6129, 0.5581], ["N", 0.909, 0.4321, 0.8797], ["O", 0.6756, 0.8292, 0.4509], ["O", 0.8717, 0.5419, 0.4332], ["B", 0.7376, 0.241, 0.1542], ["O", 0.0704, 0.2018, 0.9899], ["O", 0.0554, 0.8824, 0.8462], ["N", 0.269, 0.1826, 0.8212], ["O", 0.3874, 0.9718, 0.211], ["O", 0.1592, 0.0619, 0.6769], ["Sc", 0.3824, 0.1887, 0.4775], ["Sc", 0.147, 0.033, 0.888], ["Sc", 0.4939, 0.8009, 0.8479], ["Sc", 0.3722, 0.9336, 0.0307], ["Sc", 0.903, 0.6346, 0.2531], ["N", 0.8759, 0.7047, 0.5956], ["O", 0.6333, 0.6857, 0.8318], ["O", 0.341, 0.9174, 0.8539], ["N", 0.3981, 0.6646, 0.9338], ["Sc", 0.2234, 0.5238, 0.1967], ["O", 0.7458, 0.0835, 0.9006], ["Sc", 0.0506, 0.5469, 0.9726], ["Sc", 0.5383, 0.5342, 0.9017], ["Sc", 0.8823, 0.9446, 0.8736], ["O", 0.504, 0.1524, 0.3493], ["N", 0.2642, 0.5163, 0.6787], ["O", 0.6036, 0.493, 0.3827], ["O", 0.2895, 0.6473, 0.3199], ["O", 0.0874, 0.5983, 0.3147], ["Sc", 0.7881, 0.458, 0.0363], ["B", 0.1795, 0.6396, 0.3825], ["O", 0.0486, 0.8915, 0.5738], ["Sc", 0.7556, 0.4059, 0.3749], ["O", 0.2036, 0.9868, 0.0538], ["Sc", 0.7314, 0.7799, 0.7037], ["O", 0.4691, 0.0792, 0.9936], ["O", 0.931, 0.8023, 0.323], ["N", 0.6272, 0.1956, 0.1102], ["O", 0.7058, 0.9931, 0.233], ["Sc", 0.3707, 0.3326, 0.7224], ["O", 0.0945, 0.4607, 0.5479], ["N", 0.4595, 0.3412, 0.5452], ["N", 0.1963, 0.637, 0.0557], ["Sc", 0.976, 0.0569, 0.6431], ["B", 0.3266, 0.7022, 0.526], ["O", 0.9033, 0.6183, 0.0647], ["O", 0.1975, 0.8914, 0.3383], ["B", 0.2677, 0.2899, 0.2674], ["O", 0.7616, 0.3027, 0.5252], ["N", 0.2629, 0.3638, 0.3612], ["O", 0.7712, 0.4798, 0.6975], ["Sc", 0.227, 0.2938, 0.9784], ["Sc", 0.4212, 0.0593, 0.7742], ["B", 0.2151, 0.1681, 0.7049], ["Sc", 0.36, 0.8173, 0.3164], ["B", 0.9617, 0.1224, 0.337], ["B", 0.18, 0.5392, 0.5758], ["B", 0.648, 0.7716, 0.3452], ["N", 0.888, 0.0472, 0.4082], ["N", 0.4828, 0.4878, 0.7325], ["N", 0.4293, 0.483, 0.1983], ["Sc", 0.217, 0.955, 0.5127], ["B", 0.8756, 0.6141, 0.5217], ["O", 0.532, 0.7454, 0.3083], ["N", 0.5724, 0.912, 0.7195], ["Sc", 0.6174, 0.3549, 0.6607], ["N", 0.2708, 0.2175, 0.1716], ["N", 0.4183, 0.3665, 0.9892], ["O", 0.73, 0.7189, 0.2674], ["O", 0.6368, 0.0667, 0.5375], ["N", 0.2016, 0.6508, 0.5121], ["B", 0.3937, 0.5427, 0.6635], ["Sc", 0.6629, 0.011, 0.0515], ["O", 0.1876, 0.4382, 0.8707], ["O", 0.7493, 0.253, 0.2801], ["O", 0.006, 0.0742, 0.2237], ["Sc", 0.4577, 0.1481, 0.1805], ["O", 0.7962, 0.2301, 0.7161], ["O", 0.7802, 0.4922, 0.2198], ["Sc", 0.0147, 0.7658, 0.7226], ["Sc", 0.1991, 0.0337, 0.2348], ["Sc", 0.8743, 0.9362, 0.2228], ["O", 0.1013, 0.6138, 0.7944], ["O", 0.5758, 0.8565, 0.0016], ["O", 0.1027, 0.4149, 0.1042], ["N", 0.8314, 0.9435, 0.6816]]}, "structure_after_r2scan": {"lattice_angstrom": [[10.889, 0.317, -0.088], [0.317, 11.215, -0.085], [-0.088, -0.085, 11.282]], "sites_fractional": [["N", 0.3582, 0.8161, 0.5016], ["O", 0.6488, 0.5878, 0.0477], ["Sc", 0.8842, 0.2284, 0.9024], ["N", 0.5258, 0.2065, 0.7568], ["Sc", 0.1097, 0.2976, 0.4803], ["Sc", 0.6858, 0.0649, 0.7132], ["B", 0.427, 0.4178, 0.0855], ["Sc", 0.6918, 0.1126, 0.3796], ["N", 0.8381, 0.2736, 0.0834], ["Sc", 0.4318, 0.4633, 0.4176], ["O", 0.8562, 0.7607, 0.8503], ["Sc", 0.013, 0.2659, 0.1522], ["Sc", 0.8819, 0.8747, 0.4838], ["O", 0.6645, 0.3859, 0.9133], ["B", 0.842, 0.4543, 0.7877], ["Sc", 0.528, 0.9194, 0.5415], ["B", 0.2928, 0.6611, 0.9942], ["O", 0.3857, 0.0416, 0.5817], ["O", 0.9671, 0.2371, 0.5889], ["B", 0.182, 0.5228, 0.7786], ["O", 0.2335, 0.2579, 0.6238], ["B", 0.8435, 0.2576, 0.6037], ["O", 0.9795, 0.0886, 0.8296], ["Sc", 0.5693, 0.2418, 0.9387], ["O", 0.2109, 0.1252, 0.4176], ["O", 0.9849, 0.2521, 0.3472], ["Sc", 0.6013, 0.5799, 0.2209], ["Sc", 0.7426, 0.7342, 0.9934], ["O", 0.8298, 0.8979, 0.0512], ["O", 0.4175, 0.6108, 0.5637], ["N", 0.9115, 0.4271, 0.8835], ["O", 0.6779, 0.8299, 0.4368], ["O", 0.8687, 0.5474, 0.4297], ["B", 0.735, 0.2423, 0.1567], ["O", 0.0676, 0.203, 0.9949], ["O", 0.0673, 0.878, 0.8449], ["N", 0.2633, 0.1829, 0.8241], ["O", 0.3896, 0.968, 0.2155], ["O", 0.161, 0.067, 0.6729], ["Sc", 0.3846, 0.1956, 0.4831], ["Sc", 0.1581, 0.0262, 0.8906], ["Sc", 0.4942, 0.8003, 0.8428], ["Sc", 0.385, 0.9273, 0.036], ["Sc", 0.9017, 0.6332, 0.2531], ["N", 0.8809, 0.706, 0.595], ["O", 0.6367, 0.6802, 0.8329], ["O", 0.341, 0.928, 0.857], ["N", 0.3969, 0.6813, 0.9413], ["Sc", 0.2256, 0.5232, 0.1899], ["O", 0.7415, 0.0875, 0.9034], ["Sc", 0.0457, 0.5517, 0.9668], ["Sc", 0.538, 0.5349, 0.9037], ["Sc", 0.8896, 0.9399, 0.8805], ["O", 0.5025, 0.1552, 0.3523], ["N", 0.2596, 0.5203, 0.6743], ["O", 0.6046, 0.492, 0.3773], ["O", 0.289, 0.6463, 0.3164], ["O", 0.0867, 0.5943, 0.3101], ["Sc", 0.7894, 0.456, 0.0376], ["B", 0.1785, 0.6371, 0.3784], ["O", 0.0516, 0.8941, 0.574], ["Sc", 0.7651, 0.4035, 0.375], ["O", 0.2069, 0.9845, 0.0571], ["Sc", 0.74, 0.7741, 0.7129], ["O", 0.4718, 0.075, 0.0064], ["O", 0.9276, 0.8018, 0.3254], ["N", 0.6244, 0.1981, 0.1112], ["O", 0.7063, 0.9988, 0.2349], ["Sc", 0.3588, 0.3378, 0.7436], ["O", 0.0901, 0.4654, 0.5422], ["N", 0.4631, 0.3466, 0.5454], ["N", 0.192, 0.6366, 0.0523], ["Sc", 0.9734, 0.0579, 0.6525], ["B", 0.3249, 0.7002, 0.5256], ["O", 0.8987, 0.6177, 0.0654], ["O", 0.1901, 0.9019, 0.3363], ["B", 0.267, 0.2907, 0.2705], ["O", 0.7568, 0.2995, 0.5233], ["N", 0.2653, 0.3641, 0.3642], ["O", 0.7731, 0.4728, 0.6974], ["Sc", 0.2206, 0.2938, 0.9798], ["Sc", 0.4179, 0.0566, 0.7633], ["B", 0.2114, 0.1723, 0.7072], ["Sc", 0.3523, 0.8139, 0.316], ["B", 0.9592, 0.1298, 0.339], ["B", 0.1756, 0.542, 0.5701], ["B", 0.6481, 0.7721, 0.3333], ["N", 0.8924, 0.051, 0.4081], ["N", 0.4789, 0.4844, 0.7397], ["N", 0.4298, 0.4794, 0.1874], ["Sc", 0.2145, 0.9634, 0.5095], ["B", 0.8792, 0.6164, 0.5196], ["O", 0.5291, 0.7435, 0.303], ["N", 0.5715, 0.9095, 0.717], ["Sc", 0.6116, 0.3506, 0.6631], ["N", 0.267, 0.2208, 0.1727], ["N", 0.4135, 0.3643, 0.9793], ["O", 0.7279, 0.7192, 0.2511], ["O", 0.6422, 0.0573, 0.5381], ["N", 0.1996, 0.6492, 0.5056], ["B", 0.391, 0.54, 0.6634], ["Sc", 0.6656, 0.0127, 0.0529], ["O", 0.1944, 0.4341, 0.8594], ["O", 0.7449, 0.2537, 0.2808], ["O", 0.0056, 0.0837, 0.2258], ["Sc", 0.4593, 0.1449, 0.1836], ["O", 0.7968, 0.2178, 0.7096], ["O", 0.7865, 0.4881, 0.22], ["Sc", 0.022, 0.7727, 0.7152], ["Sc", 0.2017, 0.0395, 0.2326], ["Sc", 0.8817, 0.9408, 0.2259], ["O", 0.0925, 0.6124, 0.7936], ["O", 0.5816, 0.8569, 0.9969], ["O", 0.1017, 0.4182, 0.0968], ["N", 0.8379, 0.9357, 0.6916]]}, "run_times": ["r²SCAN and HSE06 on the channel's crystal in our DFT code (4 atoms): 11 s on 16 vCPUs (Intel Xeon).", "melt, quench and vibrations of the glass with PET-MAD, 6 runs (115 atoms): 2,608 to 4,365 s each on 4 vCPUs (AMD EPYC).", "r²SCAN relaxation of the glass in our DFT code, 6 runs (115 atoms): 144 to 782 s each on 16 vCPUs (AMD EPYC, Intel Xeon).", "levels of the glass in our DFT code, once with HSE06 and twice with dielectric-dependent PBE0, 6 runs (115 atoms): 249 to 501 s each on 16 vCPUs (AMD EPYC, Intel Xeon).", "melt and quench of the insulator on the channel with PET-MAD, 10 runs (298 atoms): 774 to 1,953 s each on 16 vCPUs (AMD EPYC, Intel Xeon).", "r²SCAN relaxation of the stack in our DFT code, 10 runs (388 atoms): 407 to 899 s each on 16 vCPUs (AMD EPYC, Intel Xeon)."]}